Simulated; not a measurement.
{"formula": "YNbPd2Sn2", "space_group": "Pmn2_1", "property": "electric field gradients and quadrupole couplings", "method": {"name": "r²SCAN", "program": "dft", "known_error": "In our tests on 74 crystals, 83 quadrupole couplings of various elements lay typically 10% from the measured ones, and within 25% four times in five, though small ones can be far off."}, "notes": ["The gradients are for atoms at rest. Vzz is the tensor's principal value of largest size. A coupling is the size of eQVzz/h, for the isotope's tabulated quadrupole moment Q (Stone, IAEA, INDC(NDS)-0833, 2021). A site's number counts its element's sites in the structure's order.", "Spin–orbit coupling is left out, which can move the gradients at and beside Sn. In our tests it moved some heavy elements' by next to nothing, and Bi's in Bi₂Se₃ by over half.", "The remaining notes are on the crystal's structure and ground state.", "In an intermetallic compound, boride, carbide or silicide of a transition metal, the gap in r²SCAN can be too wide as well as too narrow."], "caution": "Some of these results are doubtful; see the notes after them.", "structure": {"cell": {"a": 4.498, "b": 9.052, "c": 6.425}, "sites": [["Y", "2a", 0, 0.1219, 0], ["Nb", "2a", 0, 0.6238, 0.0054], ["Pd", "2a", 0, 0.3886, 0.2633], ["Pd", "2a", 0, 0.8554, 0.2385], ["Sn", "2a", 0, 0.1334, 0.4929], ["Sn", "2a", 0, 0.6206, 0.5158]], "relaxed_in": "r²SCAN", "starting_structure": "a calculated one from the Open Quantum Materials Database"}, "values": {"sites": {"Y": {"Vzz_1e21_V_per_m2": 1.96, "asymmetry": 0.88}, "Nb": {"Vzz_1e21_V_per_m2": 2.53, "asymmetry": 0.94, "Vzz_axis": "at 64° to its shortest bond (to Pd)", "isotope": "93Nb", "quadrupole_coupling_size_MHz": 19.6, "highest_NQR_line_MHz": 3.02}, "Pd1": {"Vzz_1e21_V_per_m2": null}, "Pd2": {"Vzz_1e21_V_per_m2": null}, "Sn1": {"Vzz_1e21_V_per_m2": 1.83, "asymmetry": 0.36}, "Sn2": {"Vzz_1e21_V_per_m2": -2.55, "asymmetry": 0.89}}}, "ground_state": {"method": "r²SCAN", "program": "dft", "energy_above_hull_meV_per_atom": 30, "magnetic_order": "none"}, "notes_on_the_results": {"notes": ["In 10²¹ V/m², Vzz comes out as −1.55 (asymmetry 0.81) at Pd1 and +5.79 (asymmetry 0.11) at Pd2. That isn't given as a value, since it's what is left of large parts that cancel, on which our codes have disagreed.", "By Löwdin's projections, Nb's d orbitals hold 4.13 electrons, and dxy + dx²−y² − (dxz + dyz)/2 − dz² is +0.09, with z along the axis of Vzz. These counts move charge from anions to cations, so they compare only between sites with like neighbours, and to about 0.03 electron. A positive imbalance makes Vzz more positive, but uneven p orbitals, which aren't counted, often outweigh it.", "Where the asymmetry is near 1, Vzz's sign and axis say little."]}, "run_times": {"this_property": ["r²SCAN single point with electric field gradients (12 atoms, 140 k-points): 34 s on 4 vCPUs (AMD EPYC).", "r²SCAN single point (12 atoms, 140 k-points): 42 s on 4 vCPUs (AMD EPYC).", "Together these used 5.1 vCPU-minutes."]}}